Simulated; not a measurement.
{"formula": "NaLiTlF5", "space_group": "C2/c", "property": "electric field gradients and quadrupole couplings", "method": {"name": "r²SCAN", "program": "dft", "known_error": "In our tests on 74 crystals, 83 quadrupole couplings of various elements lay typically 10% from the measured ones, and within 25% four times in five, though small ones can be far off."}, "notes": ["The gradients are for atoms at rest. Vzz is the tensor's principal value of largest size. A coupling is the size of eQVzz/h, for the isotope's tabulated quadrupole moment Q (Stone, IAEA, INDC(NDS)-0833, 2021). A site's number counts its element's sites in the structure's order.", "Spin–orbit coupling is left out, which can move the gradients at and beside Tl. In our tests it moved some heavy elements' by next to nothing, and Bi's in Bi₂Se₃ by over half.", "We haven't compared a gradient at Tl with measurement, so the known error doesn't cover it.", "The remaining notes are on the crystal's structure and ground state.", "The gap of a halide in r²SCAN is typically 25 to 35% too narrow, by our tests."], "caution": "Some of these results are doubtful; see the notes after them.", "structure": {"cell": {"a": 6.752, "b": 9.407, "c": 7.82, "beta": 112.34}, "sites": [["Na", "4e", 0, 0.3573, 0.25], ["Li", "4e", 0, 0.687, 0.25], ["Tl", "4a", 0, 0, 0], ["F", "4e", 0, 0.1119, 0.25], ["F", "8f", 0.1394, 0.1899, 0.6495], ["F", "8f", 0.1709, 0.4401, 0.926]], "relaxed_in": "r²SCAN", "starting_structure": "a calculated one from the Alexandria database"}, "values": {"sites": {"Na": {"Vzz_1e21_V_per_m2": 1.7, "asymmetry": 0.21, "Vzz_axis": "at 82° to its shortest bond (to F)", "isotope": "23Na", "quadrupole_coupling_size_MHz": 4.28, "highest_NQR_line_MHz": 2.16}, "Li": {"Vzz_1e21_V_per_m2": -0.049, "asymmetry": 0.82, "isotope": "7Li", "quadrupole_coupling_size_MHz": 0.047, "highest_NQR_line_MHz": 0.026}, "Tl": {"Vzz_1e21_V_per_m2": 14.0, "asymmetry": 0.9}, "F1": {"Vzz_1e21_V_per_m2": 9.07, "asymmetry": 0.85}, "F2": {"Vzz_1e21_V_per_m2": 9.87, "asymmetry": 0.15}, "F3": {"Vzz_1e21_V_per_m2": 10.1, "asymmetry": 0.05}}}, "ground_state": {"method": "r²SCAN", "program": "dft", "energy_above_hull_meV_per_atom": 44, "magnetic_order": "none"}, "notes_on_the_results": {"notes": ["Where the asymmetry is near 1, Vzz's sign and axis say little."]}, "run_times": {"this_property": ["r²SCAN single point with electric field gradients (16 atoms, 160 k-points): 9 s on 16 vCPUs (Intel Xeon)."]}}